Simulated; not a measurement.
{"formula": "FeSbO2F2", "space_group": "C2/c", "property": "Mössbauer parameters", "of": {"nucleus": "121Sb"}, "method": {"name": "r²SCAN", "program": "dft", "known_error": "In our tests its isomer shifts missed 16 measured ones by 0.5 mm/s on average, and its quadrupole couplings missed 83 measured ones of various elements, three of them Sb's, by 10% in the median."}, "notes": ["The hyperfine field rests on the calculated magnetic order, leaves out its orbital and dipolar parts, and isn't given as a value. At Sb in Pd₂MnSb it was 15% too large (Phys. Rev. C 13, OSTI 7362589).", "The isomer shift is against InSb, from the density at the nucleus by a straight line that is fitted to measured shifts. In our tests that line put InSb itself at +0.47 mm/s, and not at zero. How well it ranks similar crystals hasn't been tested.", "Spin–orbit coupling is left out, which can move the gradients at and beside Sb. In our tests it moved some heavy elements' by next to nothing, and Bi's in Bi₂Se₃ by over half.", "The gradients are those of the magnetic state, whose order, uneven filling of the orbitals or slight distortion can give a site a gradient or an asymmetry that the structure's symmetry forbids.", "The remaining notes are on the crystal's structure and ground state.", "In our tests on oxides, the gap in r²SCAN with a U missed measured ones by 0.5 eV on average, and was about as often too wide as too narrow.", "r²SCAN+U can choose the wrong magnetic order, or give one to a crystal that really has none."], "values": {"sites": {"Sb": {"isomer_shift_mm_per_s": -4.41, "quadrupole_coupling_mm_per_s": 15.77, "Vzz_1e21_V_per_m2": -36.0, "asymmetry": 0.33, "Vzz_axis": "along b", "contact_hyperfine_field_T": null}}}, "structure": {"cell": {"a": 11.917, "b": 4.989, "c": 5.512, "beta": 103.85}, "sites": [["Fe", "4c", 0.25, 0.25, 0], ["Sb", "4e", 0, 0.1836, 0.25], ["O", "8f", 0.0979, 0.0886, 0.9705], ["F", "8f", 0.1975, 0.4507, 0.6809]], "relaxed_in": "r²SCAN+U (U = 2.5 eV on Fe)", "starting_structure": "a measured one from the Crystallography Open Database"}, "ground_state": {"method": "r²SCAN+U", "program": "dft", "energy_above_hull_meV_per_atom": 0, "magnetic_order": "antiferromagnetic"}, "notes_on_the_results": {"notes": ["The parameters are for atoms at rest. They are calculated without the U, on the structure and in the magnetic order that r²SCAN+U gave. The coupling is eQVzz, for a tabulated quadrupole moment Q of −543 mb (Stone, IAEA, INDC(NDS)-0833, 2021).", "At Sb the calculation gives a contact hyperfine field of size 8.8 T.", "By Löwdin's projections, Sb's valence shell holds 1.71 s and 1.83 p electrons, of which the p orbital along the axis of Vzz holds 0.82 electrons, and the two across it 0.50 each on average. These counts move charge from anions to cations, so they compare only between sites with like neighbours, and to about 0.03 electron. They can explain a change of tens of percent in a gradient, but no smaller one. In a few test crystals an s electron was worth about −19 mm/s of shift, and a p electron +1."]}, "run_times": {"this_property": ["r²SCAN single point (24 atoms, 32 k-points, spin-polarised): 36 s on 4 vCPUs (AMD EPYC).", "r²SCAN single point, 2 runs (24 atoms, 140 k-points, spin-polarised): 25 to 63 s each on 16 vCPUs.", "r²SCAN single point with electric field gradients (24 atoms, 140 k-points, spin-polarised): 18 s on 16 vCPUs (AMD EPYC).", "Together these used 31 vCPU-minutes."]}}